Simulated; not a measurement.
{"formula": "Yb2Fe3O7", "space_group": "Cmc2_1", "property": "a calculation that gave no result", "of": {"calculation": "harmonic phonons", "settings": {"functional": "r2SCAN+U", "listed": true}}, "method": {"name": "harmonic phonons, for the crystal as relaxed in r²SCAN+U (U = 2.5 eV on Fe)", "program": "dft"}, "notes": ["The remaining notes are on the crystal's structure and ground state.", "The crystal's structure is within 0.1 Å of space group P6_3/mmc.", "r²SCAN binds trivalent Yb too weakly, by about 0.6 eV for each Yb atom beyond its usual error, and divalent YbCl₂ by 0.4, in our tests against measurement. It also puts Yb's filled 4f levels too high, which narrows the gap of a compound of divalent Yb or closes it.", "r²SCAN+U can choose the wrong magnetic order, or give one to a crystal that really has none.", "With a U, an order of the d orbitals can distort a crystal far more than it really does."], "caution": "The crystal's structure or ground state is in some doubt; see the notes after the results.", "structure": {"cell": {"a": 3.471, "b": 6.019, "c": 28.428}, "sites": [["Yb", "4a", 0, 0.1663, 0], ["Yb", "4a", 0, 0.1662, 0.2048], ["Fe", "4a", 0, 0.1649, 0.3945], ["Fe", "4a", 0, 0.1686, 0.8103], ["Fe", "4a", 0, 0.4996, 0.1024], ["O", "4a", 0, 0.1628, 0.3194], ["O", "4a", 0, 0.1664, 0.1025], ["O", "4a", 0, 0.1671, 0.4616], ["O", "4a", 0, 0.167, 0.7433], ["O", "4a", 0, 0.1702, 0.8851], ["O", "4a", 0, 0.4994, 0.171], ["O", "4a", 0, 0.4996, 0.0339]], "relaxed_in": "r²SCAN+U (U = 2.5 eV on Fe)", "starting_structure": "a calculated one from the Materials Project"}, "ground_state": {"method": "r²SCAN+U", "program": "dft", "energy_above_hull_meV_per_atom": 36, "magnetic_order": "ferrimagnetic", "kind_of_order_is_decided_in_this_method": false}, "notes_on_the_results": {"notes": ["It was stopped before it finished.", "The remaining notes are on the crystal's structure and ground state.", "The crystal's relaxation began in space group P6_3/mmc with 24 atoms in the primitive cell, and didn't keep that symmetry.", "Another structure of this formula, one from the Materials Project in space group Pmma, lies 18 meV per atom below the crystal.", "The lowest calculated mixture of competing phases rests on the fitted energy of Fe, with which that metal's compounds are usually off by 0.1 eV for each of its atoms, and seldom by over 0.3. Alloys and other metal-rich compounds of Fe are left out in r²SCAN+U, and one of them might lower the mixture.", "The magnetic order is undecided, since a search that included doubled cells couldn't be completed, and an order in one may lie lower. Within the cell too, the lowest states are too close to rank with confidence.", "The crystal comes out as a metal with its U, which suits insulators: a U favours moments, and an order of charges or orbitals that would open a gap can be missed."]}, "run_times": {"this_calculation": ["r²SCAN+U single point, with its SCF unconverged, 284 runs (spin-polarised): from 11 min (24 atoms, 216 k-points) to 3.8 h (48 atoms, 108 k-points) on 16 vCPUs, summing to 389 h.", "r²SCAN+U single point, 27 runs (24 atoms, 216 k-points, spin-polarised): 15 to 81 min each on 32 vCPUs (Intel Xeon), summing to 21 h.", "Together these used 6905 vCPU-hours."]}}